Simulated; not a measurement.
{"formula": "Ca2RhIr4B4", "space_group": "Fmmm", "property": "orbital make-up of the electronic states", "method": {"name": "r²SCAN, with Löwdin's projections of the states", "program": "our DFT code", "known_error": "In our tests on 61 crystals, our DFT code and VASP agreed within 0.05 eV on a centre and 1 point on a share nine times in ten, but another choice of orbitals often changes a share by 10 to 60% of itself, and typically moves a centre by 0.1 eV, or by 0.3 for an early metal's d and 0.7 for a metal's p."}, "notes": ["Our DFT code projects the states on free atoms' orbitals, made orthogonal by Löwdin's method, and our own script averages over energy, so counts and shares are approximate.", "A shell's centre is the mean energy of the middle 80% of its filled states, over all its element's atoms, and its marks are the means around their 10% and 90% points. Its count includes its share of the bonds, so a formally empty shell has one too.", "Energies are from the Fermi level, and states are counted down to −12 eV, or −17 for B 2p. A shell may have gaps between its marks, so its centre is a mean and needn't be a level. Weight in a distant band can pull a mark far out, and the centre too.", "Densities of states are of both spins, and are converged to about 5%, except beside narrow peaks and in dips. Those at the Fermi level are averaged over about 0.1 eV, so beside a steep edge they take in its tail.", "The rest of the states lies in shells that aren't named, such as most elements' outer s, or in no orbital, as between the atoms. Most metals' empty p shells aren't projected on, so their neighbours' counts and shares take in part of that weight.", "The empty d shell of Ca is projected on for the shares, and not for the counts.", "The d shell of Ca is wide enough to take in part of the neighbours' states, so its weight at the Fermi level can be too high.", "These states are calculated without spin–orbit coupling, which would split Ir 5d."], "structure": {"cell": {"a": 5.51, "b": 9.783, "c": 11.275}, "sites": [["Ca", "8i", 0, 0, 0.3594], ["Rh", "4a", 0, 0, 0], ["Ir", "8e", 0.25, 0.25, 0], ["Ir", "8f", 0.25, 0.25, 0.25], ["B", "16m", 0, 0.1606, 0.1311]], "relaxed_in": "r²SCAN", "starting_structure": "a calculated one from the Open Quantum Materials Database"}, "values": {"filled_shells": {"Rh 4d": {"electrons_per_atom": 8.3, "centre_eV": -2.82, "lower_mark_eV": -5.7, "upper_mark_eV": -1.1}, "Ir 5d": {"electrons_per_atom": 8.0, "centre_eV": -3.48, "lower_mark_eV": -6.8, "upper_mark_eV": -1.0}, "B 2p": {"electrons_per_atom": 2.6, "centre_eV": -4.28, "lower_mark_eV": -7.0, "upper_mark_eV": -0.9}}, "states_at_the_fermi_level_per_eV_per_atom": 0.38, "mean_states_per_eV_per_atom_in_ranges_from_the_fermi_level": {"−1.5 to 0 eV": 0.63, "−0.3 to 0 eV": 0.39, "0 to 0.3 eV": 0.22, "0 to 1.5 eV": 0.17}, "shares_at_the_fermi_level_percent": {"Ir 5d": 38, "B 2p": 32, "Rh 4d": 8, "Ca 3d": 8, "the rest": 14}, "states_at_the_fermi_level_per_eV_per_atom_of_its_element": {"Ca 3d": 0.17, "Rh 4d": 0.35, "Ir 5d": 0.4, "B 2p": 0.33}}, "ground_state": {"method": "r²SCAN", "program": "our DFT code", "energy_above_hull_meV_per_atom": 31, "magnetic_order": "none"}, "notes_on_the_results": {"notes": ["Within 1.5 eV of the Fermi level the density of states, per eV and atom and averaged over about 0.1 eV, is highest (1.04) at −1.25 eV. Within 1.5 eV of the Fermi level it is lowest (0.076) at +0.55 eV."]}, "run_times": {"this_property": ["Our DFT code, r²SCAN single point with density of states, 2 runs (11 atoms, 8×8×8 k-mesh, 15×15×15 k-mesh for the density of states): 34 to 41 s each on 16 vCPUs (AMD EPYC).", "Of these, the runs added for the analysis of the shells (methods run: r²SCAN) used 9.1 vCPU-minutes.", "Of these, the runs added for the analysis of the Fermi level (methods run: r²SCAN) used 11 vCPU-minutes.", "A calculation may also rest on runs that weren't added for it."]}}